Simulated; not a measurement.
{"material": "amorphous Al₀.₇Y₀.₃O₁.₅ on SiGe", "family": "amorphous insulators on silicon, germanium and other cubic channels", "design": {"channel": "SiGe", "host": "Al", "guest": "Y", "share": 0.3, "nitrogen": 0}, "what": "one periodic stack of amorphous Al₀.₇Y₀.₃O₁.₅ and SiGe(001), with two interfaces", "formula": "Al38Y16Ge44O97Si44", "method": "A stack is periodic, with two abrupt interfaces on SiGe(001), and has no native oxide, interlayer, hydrogen or fixed charge. The insulator has just enough extra anions to take the electrons of the faces' cut bonds. The channel is an unstrained, ordered cell of eight atoms, and not a random alloy. The insulator was melted and quenched between the faces by the learned potential PET-MAD, with every mass set to 25 u, under restraints that keep the channel whole, its back bonds free of anions, the anions apart and the film unpolarised. Then r²SCAN relaxed it for up to about eight steps at one k-point, with the channel's inner planes held, and lined up the two sides by the potentials at their atoms. The insulator's edges are medians over 6 cells of the glass alone, which PET-MAD quenched and r²SCAN relaxed. They are from PBE0 with 1/ε∞ of exact exchange, in one snapshot of PET-MAD's zero-point and 300 K vibrations. The channel's edges are HSE06's at r²SCAN's lattice, with the valence edge raised as spin–orbit coupling raises r²SCAN's. The code is our DFT code, but for the channel's lattice and spin–orbit shift and the glass's ε∞, which are VASP's.", "check_against_measurements": {"summary": "This method failed its check, against internal photoemission from one group on 12 channels and photoemission from seven groups on silicon. Between channels, a change in the insulator's conduction edge over the channel's valence edge was 0.68 eV off (root mean square), where 0.5 was allowed and predicting no change gives 0.70. A change of insulator was 0.69 eV off for electrons, against 0.64, and 0.87 for holes, against 0.92. Without silica, both were about twice as far off as predicting no change. Against internal photoemission, the conduction edges of insulators other than silica lay 0.5 eV too low on silicon, on average, and 0.5 eV too high on germanium. Barriers for holes were 0.7 eV too high on average, and Al₂O₃'s and HfO₂'s on silicon 0.9 to 2.3 eV too high. Nine of the alloy channels weren't compared, SiGe among them. The channel's gap, which the barrier for electrons subtracts, is unchecked, as are the density, the permittivity and the bonds.", "properties": {}}, "caveats": ["The potential feels no long-range field, and it sets where the ions near the interface end up, and so the interface's dipole. Melting eight pairs again in r²SCAN moved their mean barriers by up to 0.7 eV, and the standard errors leave that out.", "A stack has a gap if r²SCAN gives it over 0.3 eV at its one k-point. The others are averaged in, and the mean is unsound if they are the majority.", "By our own rule, a cell is partly crystallised if its cations' strongest Bragg peak is over half a perfect crystal's. Glassy ones have 0.15 to 0.4 of it, and some lie between.", "The hybrid's gaps of these glasses can miss those of real films by about 2 eV either way. Silica's is 9.9 eV against a measured 8.9 (Afanas'ev and Stesmans, 2000)."], "this_stack": {"electron_barrier_ev": 2.053, "hole_barrier_ev": 3.648, "r2scan_gap_at_one_k_point_ev": 0.046}, "mean_of_all_stacks": {"electron_barrier_ev": 2.114, "hole_barrier_ev": 3.586, "percent_with_a_gap": 90.0}, "partly_crystallised": false, "strongest_bragg_peak_of_the_cations": 0.207, "mean_atom_of_the_channel_faces": {"bonds_to_insulator_anions": 2.125, "bonds_to_insulator_cations": 0.125, "bonds_along_the_face": 0.0, "share_with_under_four_bonds": 0.062}, "largest_force_left_ev_angstrom": 0.069, "quench_ps": 14.1, "structure_from_learned_potential": {"lattice_angstrom": [[11.106, 0.0, 0.0], [0.0, 11.106, 0.0], [0.0, 0.0, 30.9]], "sites_fractional": [["Si", 0.0229, 0.0315, 0.4722], ["Ge", 0.226, 0.2499, 0.4478], ["Si", 0.9926, 0.4811, 0.4455], ["Ge", 0.2765, 0.7755, 0.4439], ["Si", 0.4897, 0.0054, 0.448], ["Ge", 0.7896, 0.2772, 0.448], ["Si", 0.5516, 0.4967, 0.4784], ["Ge", 0.7339, 0.7275, 0.454], ["Si", 0.1204, 0.379, 0.3987], ["Ge", 0.3756, 0.1329, 0.4033], ["Si", 0.1148, 0.8893, 0.4069], ["Ge", 0.4021, 0.6148, 0.4092], ["Si", 0.6242, 0.3929, 0.4111], ["Ge", 0.8956, 0.1143, 0.4089], ["Si", 0.6181, 0.8741, 0.4079], ["Ge", 0.8762, 0.622, 0.4049], ["Si", 0.0012, 0.2454, 0.3588], ["Ge", 0.2451, 0.0023, 0.3596], ["Si", 0.0051, 0.7526, 0.3612], ["Ge", 0.2557, 0.5101, 0.3604], ["Si", 0.5079, 0.2596, 0.3624], ["Ge", 0.7498, 0.0003, 0.3632], ["Si", 0.5032, 0.7497, 0.3602], ["Ge", 0.745, 0.5023, 0.3599], ["Si", 0.1223, 0.125, 0.3145], ["Ge", 0.3778, 0.375, 0.3145], ["Si", 0.1223, 0.625, 0.3145], ["Ge", 0.3778, 0.875, 0.3145], ["Si", 0.6223, 0.125, 0.3145], ["Ge", 0.8778, 0.375, 0.3145], ["Si", 0.6223, 0.625, 0.3145], ["Ge", 0.8778, 0.875, 0.3145], ["Si", 0.0027, 0.0, 0.2696], ["Ge", 0.2472, 0.25, 0.2696], ["Si", 0.0027, 0.5, 0.2696], ["Ge", 0.2472, 0.75, 0.2696], ["Si", 0.5027, 0.0, 0.2696], ["Ge", 0.7472, 0.25, 0.2696], ["Si", 0.5027, 0.5, 0.2696], ["Ge", 0.7472, 0.75, 0.2696], ["Si", 0.1223, 0.375, 0.2246], ["Ge", 0.3778, 0.125, 0.2246], ["Si", 0.1223, 0.875, 0.2246], ["Ge", 0.3778, 0.625, 0.2246], ["Si", 0.6223, 0.375, 0.2246], ["Ge", 0.8778, 0.125, 0.2246], ["Si", 0.6223, 0.875, 0.2246], ["Ge", 0.8778, 0.625, 0.2246], ["Si", 0.0027, 0.25, 0.1797], ["Ge", 0.2472, 0.0, 0.1797], ["Si", 0.0027, 0.75, 0.1797], ["Ge", 0.2472, 0.5, 0.1797], ["Si", 0.5027, 0.25, 0.1797], ["Ge", 0.7472, 0.0, 0.1797], ["Si", 0.5027, 0.75, 0.1797], ["Ge", 0.7472, 0.5, 0.1797], ["Si", 0.1223, 0.125, 0.1348], ["Ge", 0.3778, 0.375, 0.1348], ["Si", 0.1223, 0.625, 0.1348], ["Ge", 0.3778, 0.875, 0.1348], ["Si", 0.6223, 0.125, 0.1348], ["Ge", 0.8778, 0.375, 0.1348], ["Si", 0.6223, 0.625, 0.1348], ["Ge", 0.8778, 0.875, 0.1348], ["Si", 0.0066, 0.999, 0.0936], ["Ge", 0.2455, 0.2519, 0.0894], ["Si", 0.0022, 0.5017, 0.0895], ["Ge", 0.251, 0.7487, 0.0879], ["Si", 0.5006, 0.0031, 0.0877], ["Ge", 0.7449, 0.2505, 0.0884], ["Si", 0.5076, 0.4989, 0.0874], ["Ge", 0.741, 0.7546, 0.0911], ["Si", 0.1199, 0.3761, 0.0434], ["Ge", 0.3713, 0.1259, 0.0431], ["Si", 0.1252, 0.8832, 0.0472], ["Ge", 0.396, 0.636, 0.0418], ["Si", 0.622, 0.3714, 0.0385], ["Ge", 0.9122, 0.1502, 0.0524], ["Si", 0.6253, 0.8804, 0.0425], ["Ge", 0.8809, 0.638, 0.0498], ["Si", 0.0634, 0.2419, 0.9855], ["Ge", 0.2448, 0.9965, 0.9945], ["Si", 0.9757, 0.7872, 0.0055], ["Ge", 0.2632, 0.502, 0.0016], ["Si", 0.4579, 0.2747, 0.995], ["Ge", 0.7883, 0.0071, 0.015], ["Si", 0.5491, 0.7278, 0.9919], ["Ge", 0.7622, 0.5149, 0.0022], ["O", 0.7742, 0.7516, 0.6443], ["O", 0.9223, 0.2555, 0.969], ["O", 0.0006, 0.92, 0.8488], ["Al", 0.6628, 0.0674, 0.6025], ["Al", 0.1241, 0.4567, 0.6906], ["O", 0.8943, 0.3122, 0.8904], ["Y", 0.3693, 0.6423, 0.8976], ["O", 0.0231, 0.5774, 0.8086], ["O", 0.0944, 0.9271, 0.5001], ["O", 0.8046, 0.1663, 0.6174], ["Al", 0.7488, 0.9889, 0.9196], ["Y", 0.0639, 0.8858, 0.6999], ["Al", 0.8576, 0.3587, 0.7158], ["O", 0.571, 0.5089, 0.6026], ["Y", 0.7144, 0.3584, 0.6105], ["O", 0.3401, 0.2165, 0.7183], ["Al", 0.8242, 0.2054, 0.9261], ["O", 0.3651, 0.455, 0.6654], ["O", 0.4205, 0.8593, 0.8654], ["O", 0.8763, 0.8875, 0.9889], ["O", 0.5617, 0.1351, 0.7467], ["O", 0.7595, 0.2365, 0.5041], ["O", 0.7969, 0.5226, 0.8484], ["O", 0.7766, 0.3975, 0.7626], ["Y", 0.2792, 0.2785, 0.8987], ["O", 0.24, 0.9379, 0.5993], ["O", 0.086, 0.6238, 0.565], ["O", 0.9653, 0.1777, 0.8202], ["O", 0.488, 0.036, 0.6098], ["O", 0.9166, 0.3731, 0.4713], ["O", 0.7073, 0.9677, 0.5632], ["O", 0.0414, 0.5062, 0.8996], ["O", 0.34, 0.5827, 0.583], ["O", 0.2676, 0.3305, 0.4955], ["O", 0.8772, 0.9453, 0.6644], ["O", 0.0333, 0.7164, 0.9665], ["Al", 0.4349, 0.1884, 0.594], ["O", 0.2508, 0.7755, 0.687], ["Al", 0.2376, 0.2656, 0.55], ["O", 0.5039, 0.767, 0.9433], ["O", 0.4921, 0.263, 0.6451], ["O", 0.3601, 0.4469, 0.8772], ["Y", 0.773, 0.2938, 0.8311], ["O", 0.0902, 0.182, 0.7578], ["O", 0.6236, 0.6035, 0.7858], ["O", 0.0371, 0.776, 0.6435], ["O", 0.3329, 0.0529, 0.7968], ["Al", 0.4311, 0.9997, 0.8381], ["Al", 0.1256, 0.2132, 0.8128], ["O", 0.235, 0.325, 0.8224], ["Al", 0.1704, 0.0803, 0.6155], ["O", 0.6865, 0.217, 0.8958], ["O", 0.2298, 0.7343, 0.4984], ["O", 0.4009, 0.4362, 0.7737], ["O", 0.88, 0.067, 0.901], ["Al", 0.8801, 0.8251, 0.8648], ["Al", 0.242, 0.6939, 0.7355], ["O", 0.361, 0.3807, 0.9818], ["Al", 0.311, 0.9579, 0.7521], ["O", 0.8575, 0.4817, 0.9591], ["Y", 0.2041, 0.6981, 0.6224], ["O", 0.3499, 0.3363, 0.5861], ["Al", 0.0369, 0.4835, 0.5888], ["Al", 0.829, 0.93, 0.5331], ["O", 0.3783, 0.9127, 0.464], ["O", 0.0857, 0.7218, 0.7483], ["Al", 0.319, 0.4667, 0.8215], ["Al", 0.4195, 0.4633, 0.6108], ["O", 0.927, 0.85, 0.5682], ["O", 0.7746, 0.1105, 0.7909], ["O", 0.234, 0.5763, 0.9516], ["Al", 0.3316, 0.2941, 0.6653], ["Y", 0.7082, 0.6052, 0.6911], ["Al", 0.9242, 0.1115, 0.7655], ["Al", 0.6036, 0.218, 0.514], ["Y", 0.9543, 0.2544, 0.538], ["O", 0.8531, 0.6872, 0.7376], ["O", 0.7193, 0.9101, 0.7381], ["O", 0.1011, 0.5201, 0.6396], ["O", 0.1995, 0.7258, 0.8904], ["Al", 0.9011, 0.8244, 0.6232], ["O", 0.4239, 0.7763, 0.6314], ["O", 0.1168, 0.1604, 0.5702], ["Al", 0.8367, 0.8317, 0.7637], ["Al", 0.9676, 0.3948, 0.9308], ["O", 0.5497, 0.0924, 0.4842], ["O", 0.2256, 0.5353, 0.7251], ["O", 0.5616, 0.3696, 0.5043], ["Al", 0.6203, 0.448, 0.7691], ["Y", 0.4884, 0.0927, 0.6842], ["O", 0.653, 0.61, 0.4882], ["O", 0.1238, 0.1116, 0.985], ["Al", 0.4018, 0.9073, 0.6017], ["O", 0.6481, 0.6229, 0.984], ["O", 0.1114, 0.1525, 0.4773], ["Y", 0.5065, 0.673, 0.5595], ["O", 0.7844, 0.4212, 0.6708], ["Al", 0.5489, 0.1483, 0.9044], ["O", 0.4379, 0.1465, 0.8634], ["Al", 0.7114, 0.876, 0.6787], ["Y", 0.4318, 0.2365, 0.7843], ["Al", 0.098, 0.6457, 0.9232], ["O", 0.5905, 0.9936, 0.9073], ["O", 0.2977, 0.151, 0.6383], ["O", 0.9872, 0.4628, 0.7223], ["O", 0.8249, 0.8062, 0.4941], ["O", 0.4663, 0.2137, 0.9465], ["Y", 0.2412, 0.5309, 0.5188], ["O", 0.8028, 0.7751, 0.8171], ["Y", 0.0239, 0.742, 0.5141], ["Al", 0.6531, 0.0273, 0.7706], ["O", 0.1456, 0.1419, 0.8662], ["Al", 0.5683, 0.8349, 0.8935], ["O", 0.5956, 0.2039, 0.5717], ["O", 0.9118, 0.0524, 0.5081], ["O", 0.4077, 0.667, 0.7312], ["O", 0.0611, 0.09, 0.6587], ["Al", 0.8956, 0.107, 0.6606], ["O", 0.9488, 0.9489, 0.7573], ["O", 0.3444, 0.1391, 0.5474], ["O", 0.423, 0.8486, 0.5502], ["O", 0.5903, 0.3386, 0.8096], ["O", 0.1683, 0.3096, 0.6804], ["O", 0.439, 0.5623, 0.5041], ["O", 0.2784, 0.8185, 0.7773], ["O", 0.1211, 0.3857, 0.5544], ["O", 0.7531, 0.8447, 0.8988], ["Al", 0.1741, 0.1675, 0.7086], ["O", 0.5639, 0.4784, 0.7165], ["O", 0.4321, 0.9222, 0.7179], ["O", 0.0635, 0.5626, 0.4804], ["O", 0.7428, 0.0851, 0.9654], ["Al", 0.982, 0.5998, 0.7539], ["O", 0.8847, 0.1947, 0.7117], ["O", 0.658, 0.0135, 0.6585], ["Al", 0.436, 0.7824, 0.689], ["Al", 0.9464, 0.5593, 0.8576], ["O", 0.9691, 0.7047, 0.8793], ["O", 0.5823, 0.6988, 0.8614], ["Y", 0.2774, 0.9646, 0.5241], ["O", 0.5589, 0.9473, 0.8077], ["O", 0.1189, 0.3222, 0.9444], ["Al", 0.4022, 0.5054, 0.7206], ["Y", 0.4741, 0.7458, 0.797], ["O", 0.8955, 0.4073, 0.5813], ["O", 0.5951, 0.7632, 0.6919], ["Al", 0.7072, 0.642, 0.8314], ["Al", 0.0008, 0.0727, 0.8636], ["O", 0.317, 0.6265, 0.8235], ["Y", 0.1351, 0.7565, 0.8265], ["O", 0.2036, 0.0121, 0.7175]]}, "structure_after_r2scan": {"lattice_angstrom": [[11.106, 0.0, 0.0], [0.0, 11.106, 0.0], [0.0, 0.0, 30.9]], "sites_fractional": [["Si", 0.0256, 0.0175, 0.4698], ["Ge", 0.2259, 0.2401, 0.4464], ["Si", 0.9941, 0.4745, 0.4444], ["Ge", 0.2789, 0.7692, 0.445], ["Si", 0.4893, 0.9968, 0.4472], ["Ge", 0.789, 0.2719, 0.4482], ["Si", 0.5576, 0.4866, 0.479], ["Ge", 0.7374, 0.7191, 0.453], ["Si", 0.1215, 0.3716, 0.3983], ["Ge", 0.3761, 0.1268, 0.4031], ["Si", 0.118, 0.8813, 0.4061], ["Ge", 0.3965, 0.6129, 0.4069], ["Si", 0.6224, 0.388, 0.4104], ["Ge", 0.8925, 0.1113, 0.4075], ["Si", 0.6201, 0.8668, 0.4083], ["Ge", 0.8772, 0.6168, 0.4044], ["Si", 0.9989, 0.2425, 0.3581], ["Ge", 0.2443, 0.0001, 0.3592], ["Si", 0.003, 0.75, 0.3609], ["Ge", 0.2524, 0.5052, 0.3596], ["Si", 0.5052, 0.2566, 0.3619], ["Ge", 0.7483, 0.9966, 0.3627], ["Si", 0.5024, 0.7477, 0.36], ["Ge", 0.7437, 0.499, 0.3594], ["Si", 0.1223, 0.125, 0.3145], ["Ge", 0.3778, 0.375, 0.3145], ["Si", 0.1223, 0.625, 0.3145], ["Ge", 0.3778, 0.875, 0.3145], ["Si", 0.6223, 0.125, 0.3145], ["Ge", 0.8778, 0.375, 0.3145], ["Si", 0.6223, 0.625, 0.3145], ["Ge", 0.8778, 0.875, 0.3145], ["Si", 0.0027, 0.0, 0.2696], ["Ge", 0.2472, 0.25, 0.2696], ["Si", 0.0027, 0.5, 0.2696], ["Ge", 0.2472, 0.75, 0.2696], ["Si", 0.5027, 0.0, 0.2696], ["Ge", 0.7472, 0.25, 0.2696], ["Si", 0.5027, 0.5, 0.2696], ["Ge", 0.7472, 0.75, 0.2696], ["Si", 0.1223, 0.375, 0.2246], ["Ge", 0.3778, 0.125, 0.2246], ["Si", 0.1223, 0.875, 0.2246], ["Ge", 0.3778, 0.625, 0.2246], ["Si", 0.6223, 0.375, 0.2246], ["Ge", 0.8778, 0.125, 0.2246], ["Si", 0.6223, 0.875, 0.2246], ["Ge", 0.8778, 0.625, 0.2246], ["Si", 0.0027, 0.25, 0.1797], ["Ge", 0.2472, 0.0, 0.1797], ["Si", 0.0027, 0.75, 0.1797], ["Ge", 0.2472, 0.5, 0.1797], ["Si", 0.5027, 0.25, 0.1797], ["Ge", 0.7472, 0.0, 0.1797], ["Si", 0.5027, 0.75, 0.1797], ["Ge", 0.7472, 0.5, 0.1797], ["Si", 0.1223, 0.125, 0.1348], ["Ge", 0.3778, 0.375, 0.1348], ["Si", 0.1223, 0.625, 0.1348], ["Ge", 0.3778, 0.875, 0.1348], ["Si", 0.6223, 0.125, 0.1348], ["Ge", 0.8778, 0.375, 0.1348], ["Si", 0.6223, 0.625, 0.1348], ["Ge", 0.8778, 0.875, 0.1348], ["Si", 0.0084, 0.9965, 0.0936], ["Ge", 0.246, 0.2507, 0.0896], ["Si", 0.0021, 0.5028, 0.0893], ["Ge", 0.249, 0.7471, 0.0869], ["Si", 0.4992, 0.0015, 0.0881], ["Ge", 0.7447, 0.2498, 0.0887], ["Si", 0.5077, 0.4968, 0.0871], ["Ge", 0.7427, 0.7523, 0.0909], ["Si", 0.1181, 0.3732, 0.0437], ["Ge", 0.3684, 0.1212, 0.043], ["Si", 0.1166, 0.877, 0.045], ["Ge", 0.3929, 0.6289, 0.0407], ["Si", 0.6206, 0.3669, 0.0373], ["Ge", 0.9103, 0.1445, 0.0523], ["Si", 0.6199, 0.8746, 0.0427], ["Ge", 0.8789, 0.635, 0.0472], ["Si", 0.0515, 0.2355, 0.989], ["Ge", 0.2362, 0.9963, 0.9949], ["Si", 0.9639, 0.7866, 0.0007], ["Ge", 0.2622, 0.4901, 0.0012], ["Si", 0.4578, 0.2654, 0.9944], ["Ge", 0.778, 0.0071, 0.0175], ["Si", 0.5466, 0.7186, 0.9927], ["Ge", 0.7606, 0.508, 0.0008], ["O", 0.7738, 0.7295, 0.6428], ["O", 0.913, 0.2517, 0.9695], ["O", 0.0011, 0.9039, 0.8492], ["Al", 0.661, 0.0495, 0.602], ["Al", 0.1242, 0.4359, 0.691], ["O", 0.8949, 0.2939, 0.8905], ["Y", 0.3664, 0.6324, 0.8992], ["O", 0.0249, 0.5561, 0.8071], ["O", 0.0978, 0.9142, 0.4983], ["O", 0.7988, 0.1473, 0.6188], ["Al", 0.7664, 0.9532, 0.9308], ["Y", 0.0662, 0.8724, 0.6986], ["Al", 0.8593, 0.3377, 0.7157], ["O", 0.5735, 0.4925, 0.6039], ["Y", 0.7167, 0.3397, 0.6101], ["O", 0.3473, 0.2014, 0.7197], ["Al", 0.8203, 0.1872, 0.927], ["O", 0.3647, 0.435, 0.6655], ["O", 0.4247, 0.8399, 0.8658], ["O", 0.8574, 0.8854, 0.9822], ["O", 0.5646, 0.1167, 0.7483], ["O", 0.7624, 0.2246, 0.5033], ["O", 0.7981, 0.5032, 0.8469], ["O", 0.7782, 0.3786, 0.7618], ["Y", 0.2761, 0.2728, 0.9048], ["O", 0.2417, 0.9243, 0.5988], ["O", 0.0897, 0.6057, 0.5649], ["O", 0.9641, 0.1547, 0.8235], ["O", 0.4875, 0.0202, 0.6091], ["O", 0.9151, 0.3675, 0.4696], ["O", 0.7079, 0.9552, 0.5612], ["O", 0.0405, 0.4904, 0.8991], ["O", 0.3425, 0.5643, 0.5835], ["O", 0.2704, 0.3191, 0.4939], ["O", 0.8729, 0.9221, 0.6652], ["O", 0.0232, 0.7203, 0.961], ["Al", 0.4342, 0.1723, 0.5937], ["O", 0.2519, 0.7609, 0.687], ["Al", 0.243, 0.2509, 0.5483], ["O", 0.5005, 0.7513, 0.9434], ["O", 0.4923, 0.2463, 0.6447], ["O", 0.3594, 0.436, 0.8794], ["Y", 0.7726, 0.2746, 0.833], ["O", 0.0939, 0.1701, 0.7635], ["O", 0.625, 0.5868, 0.7856], ["O", 0.0388, 0.7572, 0.6427], ["O", 0.3371, 0.0339, 0.7966], ["Al", 0.4345, 0.9789, 0.8382], ["Al", 0.1224, 0.1991, 0.8192], ["O", 0.2321, 0.3103, 0.8272], ["Al", 0.1687, 0.066, 0.6144], ["O", 0.6865, 0.2021, 0.8947], ["O", 0.2326, 0.7224, 0.4983], ["O", 0.3921, 0.4156, 0.7749], ["O", 0.8831, 0.046, 0.9061], ["Al", 0.8806, 0.8082, 0.8642], ["Al", 0.2416, 0.6774, 0.7356], ["O", 0.3558, 0.366, 0.9784], ["Al", 0.312, 0.9414, 0.7517], ["O", 0.855, 0.4795, 0.9566], ["Y", 0.2048, 0.6737, 0.6245], ["O", 0.3566, 0.3225, 0.5828], ["Al", 0.0394, 0.4641, 0.5881], ["Al", 0.8317, 0.9166, 0.5325], ["O", 0.3771, 0.9053, 0.4639], ["O", 0.0847, 0.7041, 0.747], ["Al", 0.3163, 0.4503, 0.8238], ["Al", 0.4228, 0.4435, 0.6113], ["O", 0.9267, 0.8343, 0.5681], ["O", 0.7759, 0.091, 0.7909], ["O", 0.2267, 0.5661, 0.9518], ["Al", 0.3327, 0.2745, 0.6662], ["Y", 0.7068, 0.584, 0.6909], ["Al", 0.9264, 0.0913, 0.7682], ["Al", 0.6057, 0.2057, 0.5142], ["Y", 0.9602, 0.238, 0.5357], ["O", 0.853, 0.6692, 0.7362], ["O", 0.7201, 0.8909, 0.7377], ["O", 0.1029, 0.4957, 0.6391], ["O", 0.1972, 0.7134, 0.89], ["Al", 0.9014, 0.805, 0.6233], ["O", 0.424, 0.7582, 0.6312], ["O", 0.1228, 0.1428, 0.5665], ["Al", 0.8385, 0.8131, 0.7631], ["Al", 0.962, 0.3821, 0.9311], ["O", 0.5518, 0.0839, 0.4827], ["O", 0.2253, 0.5196, 0.7233], ["O", 0.568, 0.3586, 0.5041], ["Al", 0.6252, 0.4311, 0.7696], ["Y", 0.4969, 0.0784, 0.6855], ["O", 0.6603, 0.599, 0.486], ["O", 0.1112, 0.1037, 0.9853], ["Al", 0.401, 0.891, 0.6025], ["O", 0.6498, 0.6194, 0.9833], ["O", 0.1099, 0.1429, 0.4745], ["Y", 0.5064, 0.6596, 0.563], ["O", 0.785, 0.3996, 0.6705], ["Al", 0.5565, 0.1227, 0.9069], ["O", 0.4511, 0.1217, 0.8634], ["Al", 0.7121, 0.8547, 0.6785], ["Y", 0.4372, 0.2188, 0.7883], ["Al", 0.0929, 0.6336, 0.9221], ["O", 0.6034, 0.9698, 0.9126], ["O", 0.297, 0.1417, 0.6346], ["O", 0.9869, 0.4446, 0.7213], ["O", 0.8299, 0.7941, 0.493], ["O", 0.4703, 0.1988, 0.9468], ["Y", 0.2453, 0.5172, 0.5191], ["O", 0.8042, 0.7574, 0.8163], ["Y", 0.0274, 0.7289, 0.5153], ["Al", 0.655, 0.0063, 0.7714], ["O", 0.145, 0.1261, 0.8709], ["Al", 0.575, 0.8171, 0.8949], ["O", 0.5965, 0.1883, 0.5713], ["O", 0.9138, 0.0369, 0.5057], ["O", 0.4074, 0.6491, 0.7312], ["O", 0.0509, 0.0601, 0.6518], ["Al", 0.8934, 0.0847, 0.6606], ["O", 0.9511, 0.9307, 0.7566], ["O", 0.3501, 0.1258, 0.5448], ["O", 0.4238, 0.8325, 0.5506], ["O", 0.5916, 0.3242, 0.8098], ["O", 0.1688, 0.287, 0.6835], ["O", 0.4443, 0.5526, 0.5037], ["O", 0.2778, 0.802, 0.7762], ["O", 0.1244, 0.3695, 0.5529], ["O", 0.7581, 0.8211, 0.8995], ["Al", 0.1872, 0.1604, 0.7184], ["O", 0.5617, 0.4585, 0.7177], ["O", 0.4304, 0.9084, 0.7156], ["O", 0.0669, 0.552, 0.48], ["O", 0.737, 0.0806, 0.9669], ["Al", 0.9815, 0.5817, 0.7531], ["O", 0.8903, 0.1741, 0.7119], ["O", 0.6562, 0.9902, 0.6572], ["Al", 0.4359, 0.7652, 0.6893], ["Al", 0.9477, 0.5393, 0.8561], ["O", 0.971, 0.6862, 0.8759], ["O", 0.5855, 0.6817, 0.8617], ["Y", 0.2777, 0.9524, 0.5256], ["O", 0.5591, 0.9237, 0.8065], ["O", 0.1123, 0.3127, 0.9471], ["Al", 0.4001, 0.4862, 0.7222], ["Y", 0.4739, 0.7254, 0.7988], ["O", 0.8991, 0.3868, 0.58], ["O", 0.5948, 0.7435, 0.6909], ["Al", 0.7088, 0.6246, 0.8316], ["Al", 0.0016, 0.0533, 0.8682], ["O", 0.315, 0.6104, 0.8235], ["Y", 0.1339, 0.7398, 0.8263], ["O", 0.2032, 0.0029, 0.7176]]}, "definitions": "The barrier for holes is the channel's valence edge less the insulator's, and that for electrons is the insulator's conduction edge less the channel's. By our own rule, the glass's valence edge passes over one filled level for every 20 anions, which in oxides usually puts it 0.2 to 0.7 eV under the highest, and with nitrogen can put it further. Its conduction edge passes over up to as many empty levels that are spread over fewer than ten atoms.", "run_times": ["r²SCAN and HSE06 on the channel's crystal in our DFT code (8 atoms): 40 s on 16 vCPUs (AMD EPYC).", "melt, quench and vibrations of the glass with PET-MAD, 6 runs (115 atoms): 1,015 to 2,264 s each on 4 vCPUs (AMD EPYC, Intel Xeon).", "r²SCAN relaxation of the glass in our DFT code, 6 runs (115 atoms): 102 to 998 s each on 16 vCPUs (AMD EPYC, Intel Xeon).", "levels of the glass in our DFT code, once with HSE06 and twice with dielectric-dependent PBE0, 6 runs (115 atoms): 194 to 282 s each on 16 vCPUs (AMD EPYC, Intel Xeon).", "melt and quench of the insulator on the channel with PET-MAD, 10 runs (239 atoms): 1,036 to 1,343 s each on 16 vCPUs (AMD EPYC).", "r²SCAN relaxation of the stack in our DFT code, 10 runs (239 atoms): 140 to 410 s each on 16 vCPUs (AMD EPYC, Intel Xeon)."]}